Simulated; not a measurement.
{"formula": "KY3F10", "space_group": "Fm-3m", "property": "point defect", "of": {"defect": "O on F's site", "site": ["F", "32f", 0.3879, 0.3879, 0.3879]}, "method": {"name": "HSE06 supercell at one k-point, with the atoms held where r²SCAN left them after a search in PBEsol, and corrected for its size", "program": "VASP 6.6.1, with our DFT code for the band gap and the permittivities, and pydefect 0.10.1 for the correction"}, "notes": ["The remaining notes are on the crystal's structure and ground state.", "The gap of a halide in r²SCAN is typically 25 to 35% too narrow, by our tests."], "caution": "Some of these results are doubtful; see the notes after them.", "structure": {"cell": {"a": 11.54}, "sites": [["K", "8c", 0.25, 0.25, 0.25], ["Y", "24e", 0.2599, 0, 0], ["F", "32f", 0.3879, 0.3879, 0.3879], ["F", "48h", 0, 0.1659, 0.1659]], "relaxed_in": "r²SCAN", "starting_structure": "a measured one from the Crystallography Open Database"}, "values": {"host_band_gap_eV": 9.16, "stable_charges": [3, 2, 1, 0, -1], "transition_levels": [{"charges": "+3/+2", "above_valence_band_eV": 0.44, "below_conduction_band_eV": 8.73}, {"charges": "+2/+1", "above_valence_band_eV": 1.53, "below_conduction_band_eV": 7.64}, {"charges": "+1/0", "above_valence_band_eV": 1.58, "below_conduction_band_eV": 7.58}, {"charges": "0/-1", "above_valence_band_eV": 3.57, "below_conduction_band_eV": 5.59}]}, "ground_state": {"method": "r²SCAN", "program": "our DFT code", "energy_above_hull_meV_per_atom": 0, "magnetic_order": "none"}, "notes_on_the_results": {"notes": ["Charges from +3 to −1 were calculated, in a supercell of 112 atoms whose images lie 11.5 Å apart. There, at one mean-value k-point, away from Γ, VASP relaxed 22 defect structures with PBEsol, and then, with r²SCAN, the best at each charge that the defect held. A relaxation stops, often at its first step in the second functional, once it is predicted to gain under 4 meV more in the first or 8 meV in the second, and that gain is counted. One that runs out of steps may have up to 50 meV left. The size correction (after Kumagai and Oba) uses a static permittivity of 9.4. Of two sites it is on the one that is lowest at a charge of −1, by 0.67 eV in PBEsol. Its other charges were started only there, and on another site its levels may differ.", "VASP then ran HSE06 on five of the defect's structures and on the perfect cell, with the atoms held. Those are the states that were stable in r²SCAN or might become so, and the hybrid hasn't tested any other charge. The valence-band top is the perfect cell's highest level, moved by r²SCAN's step from its k-point to the true top, and the gap of 9.2 eV is HSE06's by our DFT code.", "As the Fermi level rises through the gap, the defect's charge goes from +3 to +2, then +1, then 0, then −1. (+3/+2) lies 0.44 eV above the valence-band top and 8.73 eV below the conduction-band bottom. (+2/+1) lies 1.53 eV above the valence-band top and 7.64 eV below the conduction-band bottom. (+1/0) lies 1.58 eV above the valence-band top and 7.58 eV below the conduction-band bottom. (0/−1) lies 3.57 eV above the valence-band top and 5.59 eV below the conduction-band bottom.", "Counting from the valence-band top, the study from r²SCAN's energies, in the same gap, has (+3/+2) at 0.34 eV; (+2/+1) at 1.40 eV; (+1/0) at 1.60 eV; (0/−1) at 3.51 eV.", "At a charge of −1, it has 3 Y at 2.18 Å, 3 F at 2.64 Å and 1 K at 2.76 Å, where F had 3 Y at 2.35 Å, 3 F at 2.59 Å and 1 K at 2.76 Å. At a charge of 0, with one unpaired electron and 89% of the atoms' spin on one O, it has 3 Y at 2.36 Å, 3 F at 2.56 Å and 1 K at 2.85 Å, where F had 3 Y at 2.35 Å, 3 F at 2.59 Å and 1 K at 2.76 Å. At a charge of +1, with two unpaired electrons and 82% of the atoms' spin on one O, it has 5 F at 2.15 to 2.68 Å, 2 Y at 2.44 Å and 1 K at 2.90 Å, where F had 3 Y at 2.35 Å, 3 F at 2.59 Å and 1 K at 2.76 Å (of which 1 Y is now 2.92 Å away), and lies 0.4 Å off the site. At a charge of +2, with one unpaired electron and 71% of the atoms' spin on one O, it has 2 F at 1.41 to 2.72 Å, 1 Y at 2.47 Å and 1 K at 2.65 Å, where F had 3 Y at 2.35 Å, 3 F at 2.59 Å and 1 K at 2.76 Å (of which 2 Y are now 3.30 to 3.91 Å away and 2 F are now 3.29 to 3.77 Å away), and lies 1.6 Å off the site. At a charge of +3, it has 3 F at 1.44 to 2.63 Å and 1 K at 2.74 Å, where F had 3 Y at 2.35 Å, 3 F at 2.59 Å and 1 K at 2.76 Å (of which 3 Y are now 3.03 to 4.53 Å away and 2 F are now 4.02 to 4.07 Å away), and lies 2.0 Å off the site.", "At a charge of +3, HSE06 leaves a force of 1.7 eV/Å, net of any in the perfect cell, on an atom, so that state might gain up to some tenths of an eV by relaxing.", "Each charge's spin was chosen at a k-point that splits degenerate levels, and in PBEsol unless another came close there, so a higher one may be the true one. At a charge of +3 it has moved so far that it is really an interstitial beside a vacancy. Only the nearest neighbours are listed, so longer bonds may be left out.", "In r²SCAN another spin lay about as low at a charge of +1. The hybrid wasn't run with that spin, so such a charge may be more stable than it seems here.", "The charge +1 is stable by only 0.03 eV, which is within this method's error, so it may not be stable at all. In the study in r²SCAN, the last hole at a charge of +3, +2 and +1 is bound hardly more deeply, if at all, than one that traps itself in the perfect crystal, which gains 1.94 eV with its self-interaction avoided. So it may belong or pass to the host, and those charges may not be stable. HSE06 often makes so wide a gap too narrow, by a few tenths of an eV or, in the widest, by over 2 eV, so levels may lie further from one edge or both than is given, and one just inside the true gap may be missed."], "on_the_method": {"known_error": "Only two deep acceptors' levels were checked, which were 0.06 and 0.13 eV deeper than measured."}}, "run_times": {"this_property": ["Our DFT code, r²SCAN single point (28 atoms, 3×3×3 k-mesh): 7 s on 4 vCPUs (AMD EPYC).", "Our DFT code, HSE06 single point (28 atoms, 16 k-points): 31 s on 16 vCPUs (AMD EPYC).", "Our DFT code, r²SCAN single point with band energies (28 atoms, 4×4×4 k-mesh, bands at 4 k-points): 10 s on 4 vCPUs (AMD EPYC).", "Our DFT code, r²SCAN DFPT Γ-point phonons, permittivity and Born charges with their ground state (28 atoms, 3×3×3 k-mesh, further k-points of its own for the field's response): 38 s on 16 vCPUs (AMD EPYC).", "pydefect, finite-size charge corrections, 28 runs: 2 to 4 s each on 4 vCPUs, summing to 77 s.", "Its runs, timed or not, include those on the perfect crystal, and the semilocal search for the defect's structures."]}}